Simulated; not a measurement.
{"molecule": "Ir(allyl)(CO)3", "what": "The cross section and rate for the ionisation of (allyl)tricarbonyliridium by electrons, with its polarisability, in the gas", "formula": "C6H5IrO3", "ligands": {"allyl": "allyl", "CO": "carbonyl"}, "about": "Each species is calculated as one molecule in vacuum, in its lowest form found. Molecules are chosen to fill series, and some have never been made.", "series": ["The ions of M(allyl)(CO)3, in the gas", "The ions of Ir(CO)3X, in the gas", "The ions of Ir(allyl)(CO)ₙ, in the gas"], "method": {"structure": "The lowest form found of the neutral, a singlet, from starts that the learned potential OrbMol-v2 proposed. It was relaxed in ωB97X-D3(BJ), in PySCF.", "cross_section": "The binary-encounter-Bethe (BEB) model of Kim and Rudd (Phys. Rev. A 50, 3954), a formula with no fitted constant, on the binding and kinetic energies of Hartree–Fock orbitals from PySCF 2.15.1. Those are in def2-TZVP. The level with the largest share (99%) of the orbital that ωB97X-D3(BJ)'s ion lacks is moved to ωB97M-V's vertical ionisation energy, as is any that lies above that, and the others keep Hartree–Fock's energies, which are often too deep. The rates depend strongly on those levels, so they're rougher than the peak. It's the total over all the ions that a collision gives, but leaves out excitation followed by autoionisation. Orbitals of like energies are listed together. Atoms beyond Ne have that basis uncontracted, and SBKJC core potentials, after Huo and Kim (Chem. Phys. Lett. 319, 576). Ionisation from those cores is left out.", "on_G₀W₀'s_levels": "The same sum, on ωB97X-D3(BJ)'s orbitals in that basis, with their binding energies from PySCF's G₀W₀ (density-fitted, by analytic continuation), and with no level moved. Each estimates a band of the photoelectron spectrum, without spin–orbit coupling, though beyond about 20 eV a real band often breaks up into satellites. Levels that DFT puts deeper than 40 eV only keep DFT's energies, and are marked so. A level's make-up is Löwdin's, in the free atoms' orbitals.", "dipole_and_polarisability": "ωB97M-V without its VV10 term, in PySCF, with all electrons in x2c-TZVPPall and diffuse functions. The polarisability is the electronic part alone, from the dipole in small static fields."}, "checks_against_measurements": ["On 1 measured peak cross section of a transition metal's compound, BEB on Hartree–Fock's levels is off by 0.30 Å² (2.0%), but that is too few to judge. BEB on G₀W₀'s levels is off by 9.7%.", "The rates, and the cross sections away from the peak, aren't checked.", "On 23 measured first photoelectron bands of transition metals' compounds (mostly closed shells), G₀W₀ is off by a mean of 0.25 eV (2.6%) and at most 0.7 eV, which passes the limit of 5% that was set beforehand. Their deeper levels aren't checked.", "On 16 measured polarisabilities (of hydrides, halides, three metallocenes and OsO4), ωB97M-V is off by a mean of 0.31 Å³ (3.6%), which passes the limit of 6% that was set beforehand, as do its trends. It had no case like this one, so this counts as unchecked."], "vertical_ionisation_energy_eV": {"ωB97M-V": 8.13, "PBE0-D3(BJ)": 8.2, "r²SCAN-D4": 8.21, "B2GP-PLYP-D3(BJ)": 8.36}, "Hartree–Fock_orbitals_[binding_eV,kinetic_eV,electrons]": [[8.7, 45.6, 2, "moved to the ionisation energy"], [10.0, 38.5, 2], [10.2, 46.1, 2], [11.9, 54.2, 4], [12.6, 36.9, 2], [14.5, 33.0, 2], [15.6, 31.8, 2], [16.4, 33.1, 2], [17.4, 52.4, 8], [17.7, 49.8, 4], [18.4, 50.9, 4], [18.6, 31.8, 2], [19.2, 50.7, 2], [21.3, 34.5, 2], [22.0, 68.1, 4], [22.6, 58.4, 2], [25.3, 37.6, 2], [30.0, 38.6, 2], [41.0, 77.5, 6], [67.4, 60.0, 6], [114.9, 45.8, 2], [308.2, 436.1, 12], [562.0, 794.4, 6]], "BEB_cross_section_Å²": {"10 eV": 0.327, "12 eV": 1.1, "15 eV": 2.72, "20 eV": 6.01, "30 eV": 12.3, "50 eV": 18.0, "70 eV": 19.7, "100 eV": 19.8, "200 eV": 16.4, "500 eV": 10.0, "1000 eV": 6.17}, "its_peak": {"eV": 84, "Å²": 19.9}, "BEB_rate_coefficient_for_Maxwellian_electrons_m³_per_s": {"kT = 2 eV": {"value": 5.9e-16, "with_the_methods'_highest_and_lowest_ionisation_energies": [5.5e-16, 5.9e-16]}, "kT = 3 eV": {"value": 4e-15, "with_the_methods'_highest_and_lowest_ionisation_energies": [3.8e-15, 4e-15]}, "kT = 5 eV": {"value": 2.4e-14, "with_the_methods'_highest_and_lowest_ionisation_energies": [2.3e-14, 2.4e-14]}, "kT = 10 eV": {"value": 1.3e-13, "with_the_methods'_highest_and_lowest_ionisation_energies": [1.2e-13, 1.3e-13]}}, "on_G₀W₀'s_levels": {"G₀W₀_levels_[binding_eV,kinetic_eV,electrons,make-up]": [[8.0, 47.6, 2, "41% Ir 5d, 28% C 2p"], [9.2, 48.3, 2, "47% Ir 5d, 30% C 2p"], [9.3, 44.3, 2, "42% C 2p, 34% Ir 5d"], [10.2, 56.9, 2, "75% Ir 5d"], [10.5, 49.8, 2, "57% Ir 5d, 32% C 2p"], [11.6, 36.6, 2, "66% C 2p"], [13.3, 34.0, 2, "63% C 2p, 31% H 1s"], [14.3, 33.9, 2, "54% C 2p, 24% H 1s"], [14.9, 34.2, 2, "65% C 2p, 22% H 1s"], [15.7, 53.1, 10, "59% O 2p, 29% C 2p"], [15.9, 50.0, 4, "51% O 2p, 34% C 2p"], [16.1, 56.1, 2, "33% O 2p, 25% Ir 5d"], [16.6, 54.0, 2, "43% O 2p, 25% C 2p"], [16.8, 32.6, 2, "53% C 2p, 21% H 1s"], [18.9, 46.0, 2, "26% C 2s, 25% C 2p"], [18.9, 57.2, 2, "30% O 2p, 26% C 2s"], [18.9, 66.0, 2, "40% O 2p, 26% C 2s"], [19.3, 52.8, 2, "32% C 2s, 22% O 2p"], [22.0, 38.6, 2, "49% C 2s, 23% H 1s"], [25.6, 39.4, 2, "64% C 2s"], [34.7, 78.7, 6, "57% O 2s"], [60.5, 60.5, 6, "98% Ir 5p", "DFT's"], [103.7, 46.8, 2, "94% Ir 5s", "DFT's"], [281.9, 435.5, 12, "99% C 1s", "DFT's"], [525.3, 793.7, 6, "100% O 1s", "DFT's"]], "BEB_cross_section_Å²": {"10 eV": 0.527, "12 eV": 1.7, "15 eV": 3.73, "20 eV": 8.3, "30 eV": 15.6, "50 eV": 21.8, "70 eV": 23.4, "100 eV": 23.2, "200 eV": 19.0, "500 eV": 11.5, "1000 eV": 7.03}, "its_peak": {"eV": 80, "Å²": 23.6}, "BEB_rate_coefficient_for_Maxwellian_electrons_m³_per_s": {"kT = 2 eV": 8.5e-16, "kT = 3 eV": 5.7e-15, "kT = 5 eV": 3.3e-14, "kT = 10 eV": 1.6e-13}, "agreement": "Its first level, at 8.04 eV, is 1% below ωB97M-V's vertical ionisation energy without its spin–orbit shift. Its peak is 18% above that on Hartree–Fock's levels, and its rate at kT = 3 eV is 40% above theirs."}, "in_ωB97M-V": {"dipole_moment_D": 1.83, "mean_polarisability_Å³": 17.4}, "atoms_in_ωB97X-D3(BJ)_Å": "Ir 0.000 0.000 0.000; C -0.278 1.449 -1.613; C 0.469 0.306 -2.057; C -0.265 -0.925 -1.964; H 0.236 2.413 -1.541; H -1.334 1.522 -1.893; H 1.527 0.351 -2.326; H 0.258 -1.864 -2.172; H -1.321 -0.925 -2.253; C 0.906 1.266 1.130; O 1.442 2.048 1.769; C 0.916 -1.530 0.721; O 1.458 -2.458 1.110; C -1.869 -0.097 0.602; O -2.953 -0.152 0.952", "run_times": ["ωB97X-D3(BJ) relaxations of a neutral species, with its vibrations, and its single points in four functionals and with spin–orbit coupling, and its ions at that structure, its Hartree–Fock orbitals and its dipole in small fields, in PySCF (15 atoms): 932 s on 16 vCPUs (AMD EPYC).", "ωB97X-D3(BJ) single points of a neutral and its cation, with the neutral's Hartree–Fock orbitals and G0W0 levels, in PySCF (15 atoms): 92 s on 16 vCPUs (AMD EPYC)."]}